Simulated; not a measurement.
{"formula": "La8Ru3Rh", "space_group": "Cm", "property": "relaxed structure and formation energy", "method": {"name": "r²SCAN", "program": "dft", "known_error": "On alloys and other crystals with few anions or none in our tests, it missed measured formation enthalpies by 0.05 eV per atom and volumes by 1.5% on average. Its competing phases and elements may have used any of our builds. Put on one zero, their energies agreed within 0.13 meV per atom in nine of ten, but about one magnetic run in fifty ended in another state."}, "notes": ["A learned potential took the relaxation's first steps, and DFT finished it. No distortion of lower symmetry was looked for, except any that an order of spins or orbitals brings, so the crystal may be unstable against one.", "The hull is built from a list of measured and predicted phases of these elements, in the same method. Most of those were relaxed by a learned potential and then loosely by DFT, which in a few left the potential's cell as it was.", "In our tests the cohesive energies of 22 transition metals missed by 0.4 eV per atom on average, and a compound carries its elements' errors in proportion.", "The states at the Fermi level are averaged over about 0.1 eV.", "A label such as La1 counts that element's sites, in the structure's order.", "The formation energy is relative to double hcp La, hcp Ru and fcc Rh.", "Our list of phases has no other structure of this formula, so none was compared."], "values": {"formation_energy_eV_per_atom": -0.309, "energy_above_hull_meV_per_atom": 84, "cohesive_energy_eV_per_atom": 4.96, "band_gap_eV": 0.0, "states_at_fermi_level_per_eV_per_atom": 0.74, "unenhanced_sommerfeld_coefficient_mJ_per_K2_per_mol_of_atoms": 1.74, "density_g_per_cm3": 5.94, "volume_Å3_per_atom": 35.34, "magnetic_order": "none", "dimensions_of_bonding": 3, "is_polar": true, "nearest_neighbours_Å": {"La–Ru": 2.46, "La–Rh": 2.74}, "neighbours": {"La1": "2 Ru at 2.50 and 2.67 Å (178° apart) and 7 La at 3.93 to 4.02 Å", "La2": "3 Ru (1 at 2.65, 1 at 2.67 and 1 at 3.16 Å, the nearest two 161° apart) and 10 La at 3.89 to 4.12 Å", "La3": "2 Ru at 2.51 and 3.22 Å, 1 Rh at 2.82 Å and 10 La at 3.89 to 4.18 Å", "La4": "1 Ru at 2.46 Å, 1 Rh at 2.74 Å (Ru–La–Rh 179°) and 8 La at 3.92 to 4.14 Å", "La5": "3 Ru (2 at 2.85 and 1 at 3.10 Å), 1 Rh at 3.13 Å and 11 La at 3.92 to 4.23 Å", "La6": "2 Ru at 2.85 Å, 1 Rh at 2.99 Å and 10 La at 3.91 to 4.23 Å", "La7": "3 Ru (2 at 2.85 and 1 at 3.04 Å) and 9 La at 3.92 to 4.10 Å", "La8": "2 Rh at 2.84 Å, 2 Ru at 3.09 and 3.24 Å and 11 La at 3.91 to 4.23 Å", "Ru1, Ru2 and Ru3": "6 La at 2.46 to 3.24 Å [octahedron, uneven bonds, angles 79 to 102°]", "Rh": "6 La at 2.74 to 3.13 Å [octahedron, uneven bonds, angles 84 to 95°]"}, "lowest_mixture_of_other_formulas": [{"formula": "La2Ru", "space_group": "Pnma", "share_of_atoms": 0.75, "formation_energy_eV_per_atom": -0.319, "structure_is_from": "OQMD"}, {"formula": "La7Rh3", "space_group": "P6_3mc", "share_of_atoms": 0.139, "formation_energy_eV_per_atom": -0.572, "structure_is_from": "the Materials Project"}, {"formula": "La5Rh3", "space_group": "P-1", "share_of_atoms": 0.111, "formation_energy_eV_per_atom": -0.67, "structure_is_from": "Alexandria"}], "energy_above_that_mixture_meV_per_atom": 84}, "structure": {"cell": {"a": 17.275, "b": 5.638, "c": 9.17, "beta": 108.24}, "sites": [["La", "2a", 0, 0, 0], ["La", "2a", 0.0986, 0, 0.6678], ["La", "2a", 0.2069, 0, 0.3538], ["La", "2a", 0.3097, 0, 0.0058], ["La", "2a", 0.4292, 0, 0.6788], ["La", "2a", 0.5368, 0, 0.3224], ["La", "2a", 0.7743, 0, 0.6955], ["La", "2a", 0.8834, 0, 0.342], ["Ru", "2a", 0.0557, 0, 0.3069], ["Ru", "2a", 0.2588, 0, 0.723], ["Ru", "2a", 0.9531, 0, 0.7131], ["Rh", "2a", 0.3634, 0, 0.3199]], "relaxed_in": "r²SCAN", "before_relaxation": {"source": "a calculated one from the Alexandria database", "space_group": "Cm", "cell": {"a": 17.295, "b": 5.673, "c": 9.145, "beta": 108.3}, "sites": [["La", "2a", 0, 0, 0], ["La", "2a", 0.1002, 0, 0.6645], ["La", "2a", 0.2107, 0, 0.3503], ["La", "2a", 0.3139, 0, 0.0021], ["La", "2a", 0.4317, 0, 0.6762], ["La", "2a", 0.5403, 0, 0.3217], ["La", "2a", 0.7753, 0, 0.6883], ["La", "2a", 0.8856, 0, 0.3399], ["Ru", "2a", 0.0548, 0, 0.3069], ["Ru", "2a", 0.2615, 0, 0.7115], ["Ru", "2a", 0.9519, 0, 0.7048], ["Rh", "2a", 0.3677, 0, 0.3184]]}}, "notes_on_the_results": {"notes": ["No lower state came from starting with parallel spins."]}, "run_times": {"relaxation_and_ground_state": ["The learned potential PET-MAD, first guess at the structure, which DFT may not use (12 atoms): 11 s on 4 vCPUs (AMD EPYC).", "r²SCAN single point, 2 runs (12 atoms): 64 s (80 k-points, light settings) and 4.6 min (30 k-points, spin-polarised) on 4 vCPUs (Intel Xeon).", "r²SCAN single point, 2 runs (12 atoms, 80 k-points, spin-polarised, light settings): 26 to 27 s each on 16 vCPUs (AMD EPYC).", "r²SCAN relaxation, 3 runs (12 atoms): from 30 s (108 k-points, 3 steps) to 72 s (108 k-points, 7 steps) on 16 vCPUs, summing to 2.4 min.", "r²SCAN single point with band energies (12 atoms, 120 k-points, bands at 178 k-points): 1.7 min on 16 vCPUs (Intel Xeon).", "Together these used 1.7 vCPU-hours."]}}